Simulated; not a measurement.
{"formula": "TiVMo4", "space_group": "P4/mmm", "property": "plasma frequency and Fermi velocity", "method": {"name": "r²SCAN", "program": "The DFT code and BoltzTraP2 26.3.1", "known_error": "In our tests on 28 metals, its plasma frequencies missed the measured ones by 13% in the median and were mostly too high, most of all in the magnets Fe and FeSn, at 1.7 and 2.6 times the measured."}, "notes": ["BoltzTraP2 interpolated the bands from 216 irreducible k-points. The sums over the Fermi surface are at 300 K, without spin–orbit coupling. The plasma frequency is Drude's, unscreened. All electrons are taken to have one mean free path λ, which isn't calculated. Correlations that make electrons heavier are left out."], "structure": {"cell": {"a": 3.11, "c": 9.427}, "sites": [["Ti", "1a", 0, 0, 0], ["V", "1d", 0.5, 0.5, 0.5], ["Mo", "2g", 0, 0, 0.3362], ["Mo", "2h", 0.5, 0.5, 0.1749]], "relaxed_in": "r²SCAN", "starting_structure": "a calculated one from the Alexandria database"}, "values": {"plasma_frequency_eV": 6.27, "rms_fermi_velocity_1e5_m_per_s": 6.05, "resistivity_times_mean_free_path_1e-16_ohm_m2": 8.0, "lowest_plasma_frequency_eV": 4.99, "highest_plasma_frequency_eV": 6.82, "resistivity_times_mean_free_path_along_best_axis_1e-16_ohm_m2": 6.81, "resistivity_times_mean_free_path_along_worst_axis_1e-16_ohm_m2": 12.3}, "ground_state": {"method": "r²SCAN", "program": "dft", "energy_above_hull_meV_per_atom": 11, "magnetic_order": "none"}, "notes_on_the_results": {"notes": ["The plasma frequency is 6.82 eV in the ab plane and 4.99 along c, with a root mean square of 6.27. On their own k-mesh, these sums have 0.63 states per eV and atom at the Fermi level.", "The resistivity times λ is 6.81 × 10⁻¹⁶ Ω m² in the ab plane and 12.3 along c, with a harmonic mean of 8.00."]}, "run_times": {"this_property": ["r²SCAN single point with band energies, 3 runs (6 atoms, 486 k-points): from 12 s (bands at 90 k-points) to 32 s (bands at 320 k-points) on 4 vCPUs (Intel Xeon), summing to 61 s.", "BoltzTraP2, band interpolation and Boltzmann transport, 2 runs (6 atoms, 7 bands): 10 s (90 irreducible k-points) and 11 s (216 irreducible k-points) on 4 vCPUs (AMD EPYC).", "Together these used 5.5 vCPU-minutes."]}}